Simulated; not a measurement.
{"formula": "ScNi4Al3", "space_group": "R-3m", "property": "electric field gradients and quadrupole couplings", "method": {"name": "r²SCAN", "program": "our DFT code", "known_error": "In our tests on 74 crystals, 83 quadrupole couplings of various elements lay typically 10% from the measured ones, and within 25% four times in five, though small ones can be far off."}, "notes": ["The gradients are for atoms at rest. Vzz is the tensor's principal value of largest size. A coupling is the size of eQVzz/h, for the isotope's tabulated quadrupole moment Q (Stone, IAEA, INDC(NDS)-0833, 2021). A site's number counts its element's sites in the structure's order."], "caution": "Some of these results are doubtful; see the notes after them.", "structure": {"cell": {"a": 4.137, "c": 20.515}, "sites": [["Sc", "3a", 0, 0, 0], ["Ni", "6c", 0, 0, 0.1275], ["Ni", "6c", 0, 0, 0.3804], ["Al", "3b", 0, 0, 0.5], ["Al", "6c", 0, 0, 0.2476]], "relaxed_in": "r²SCAN", "starting_structure": "a calculated one from the Alexandria database"}, "values": {"sites": {"Sc": {"Vzz_1e21_V_per_m2": -0.59, "asymmetry": 0.0, "isotope": "45Sc", "quadrupole_coupling_size_MHz": 3.12, "highest_NQR_line_MHz": 0.668}, "Ni1": {"Vzz_1e21_V_per_m2": 1.54, "asymmetry": 0.0, "isotope": "61Ni", "quadrupole_coupling_size_MHz": 6.04, "highest_NQR_line_MHz": 3.02}, "Ni2": {"Vzz_1e21_V_per_m2": -0.1, "asymmetry": 0.0, "isotope": "61Ni", "quadrupole_coupling_size_MHz": 0.403, "highest_NQR_line_MHz": 0.201}, "Al1": {"Vzz_1e21_V_per_m2": -0.08, "asymmetry": 0.0, "Vzz_axis": "along c (towards a neighbouring Ni)", "isotope": "27Al", "quadrupole_coupling_size_MHz": 0.275, "highest_NQR_line_MHz": 0.083}, "Al2": {"Vzz_1e21_V_per_m2": 0.19, "asymmetry": 0.0, "Vzz_axis": "along c (towards a neighbouring Ni)", "isotope": "27Al", "quadrupole_coupling_size_MHz": 0.667, "highest_NQR_line_MHz": 0.2}}}, "ground_state": {"method": "r²SCAN", "program": "our DFT code", "energy_above_hull_meV_per_atom": 27, "magnetic_order": "none"}, "notes_on_the_results": {"notes": ["By Löwdin's projections, Al1's p orbital along the axis of Vzz holds 0.81 electrons, and the two across it 0.83 each on average; Al2's p orbital along the axis of Vzz holds 0.89 electrons, and the two across it 0.87 each on average. These counts move charge from anions to cations, so they compare only between sites with like neighbours, and to about 0.03 electron. In our tests an imbalance of under 0.2 electron followed the gradient poorly.", "The gradient at Ni1 and Ni2 is less sure than the known error says. In our repeats of gradients over 0.3 × 10²¹ V/m² that passed our other checks, our DFT code's and VASP's sizes differed by over a quarter at 17 of 48 sites of Ni and 12 of 44 of Ir, against 4% of all others.", "At Sc, Ni1 and Ni2, a coarser mesh of k-points may change the gradient by up to a quarter, or by 0.04 × 10²¹ V/m² where it is small."]}, "run_times": {"this_property": ["Our DFT code, r²SCAN single point with electric field gradients, 2 runs (8 atoms): 11 s (2,048 k-points) and 18 s (4,000 k-points) on 16 vCPUs (AMD EPYC).", "Our DFT code, r²SCAN single point (8 atoms, 864 k-points): 18 s on 4 vCPUs (AMD EPYC).", "Together these used 8.9 vCPU-minutes."]}}